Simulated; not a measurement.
{"formula": "C7H8O3", "space_group": "P-1", "property": "Bader charges", "method": {"name": "r²SCAN+rVV10, with Bader's analysis of the density", "program": "our DFT code", "known_error": "In our tests on over 100 crystals, our DFT code's and VASP's mean charges of an element differed by 0.01 e in the median, and by about 0.3 e at most, in perchlorates, where our DFT code's match a calculation with all the electrons."}, "notes": ["Sites are numbered by element in the order of the structure's list, and are given only where an element's atoms differ by 0.05 e or more.", "A Bader charge is not an oxidation state: in a salt it's usually smaller, and in an alloy it also counts how the atoms share the space.", "Our own script averages the atoms' charges, and gives any maximum of the density on a bond between two like atoms of a non-metal or metalloid to those atoms.", "The remaining notes are on the crystal's structure and ground state.", "In a crystal of molecules, the gap in r²SCAN+rVV10 was typically 35 to 45% narrower than by G₀W₀ in our tests."], "values": {"mean_charges_e": {"C": 0.37, "H": 0.13, "O": -1.21}, "charges_of_unlike_sites_e": {"C1": 0.01, "C2": 0.48, "C3": 0.5, "C4": 0.94, "C5": 0.05, "C6": 0.6, "C7": -0.01, "H1": 0.14, "H2": 0.04, "H3": 0.12, "H4": 0.04, "H5": 0.06, "H6": 0.02, "H7": 0.01, "H8": 0.65, "O1": -1.18, "O2": -1.24, "O3": -1.21}, "mean_basin_volumes_Å3": {"C": 8.9, "H": 5.7, "O": 15.6}}, "structure": {"cell": {"a": 7.006, "b": 7.344, "c": 7.529, "alpha": 60.94, "beta": 66.88, "gamma": 74.44}, "sites": [["C", "2i", 0.0365, 0.1857, 0.1775], ["C", "2i", 0.1309, 0.2763, 0.9645], ["C", "2i", 0.1536, 0.7446, 0.1116], ["C", "2i", 0.1696, 0.8769, 0.7393], ["C", "2i", 0.2379, 0.684, 0.2876], ["C", "2i", 0.2589, 0.8401, 0.8987], ["C", "2i", 0.3562, 0.4653, 0.3408], ["H", "2i", 0.1186, 0.1526, 0.2871], ["H", "2i", 0.1096, 0.6878, 0.4279], ["H", "2i", 0.2871, 0.3241, 0.8883], ["H", "2i", 0.2548, 0.3478, 0.3923], ["H", "2i", 0.3404, 0.8002, 0.2379], ["H", "2i", 0.4205, 0.4176, 0.4694], ["H", "2i", 0.4842, 0.4622, 0.2003], ["H", "2i", 0.4899, 0.0444, 0.3196], ["O", "2i", 0.0398, 0.3142, 0.8215], ["O", "2i", 0.2684, 0.9594, 0.5442], ["O", "2i", 0.4484, 0.9, 0.8372]], "relaxed_in": "r²SCAN+rVV10", "starting_structure": "a measured one from the Crystallography Open Database"}, "ground_state": {"method": "r²SCAN+rVV10", "program": "our DFT code", "energy_above_hull_meV_per_atom": 227, "magnetic_order": "none"}, "notes_on_the_results": {"notes": ["The remaining notes are on the crystal's structure and ground state.", "Its volume ends 10% smaller than in the measured structure from which it began. The calculation leaves out thermal and zero-point expansion."]}, "run_times": {"this_property": ["Our DFT code, r²SCAN+rVV10 single point with Bader charges (36 atoms, 150 k-points): 19 s on 16 vCPUs (AMD EPYC)."]}}